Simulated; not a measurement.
{"formula": "LaZr5", "space_group": "P-6m2", "property": "plasma frequency and Fermi velocity", "method": {"name": "r²SCAN", "program": "The DFT code and BoltzTraP2 26.3.1", "known_error": "In our tests on 28 metals, its plasma frequencies missed the measured ones by 13% in the median and were mostly too high, most of all in the magnets Fe and FeSn, at 1.7 and 2.6 times the measured."}, "notes": ["BoltzTraP2 interpolated the bands from 320 irreducible k-points. The sums over the Fermi surface are at 300 K, without spin–orbit coupling. The plasma frequency is Drude's, unscreened. All electrons are taken to have one mean free path λ, which isn't calculated. Correlations that make electrons heavier are left out."], "values": {"plasma_frequency_eV": 2.95, "rms_fermi_velocity_1e5_m_per_s": 2.9, "resistivity_times_mean_free_path_1e-16_ohm_m2": 19.2, "lowest_plasma_frequency_eV": 2.17, "highest_plasma_frequency_eV": 3.27, "resistivity_times_mean_free_path_along_best_axis_1e-16_ohm_m2": 16.8, "resistivity_times_mean_free_path_along_worst_axis_1e-16_ohm_m2": 27.2}, "structure": {"cell": {"a": 3.289, "c": 16.07}, "sites": [["La", "1a", 0, 0, 0], ["Zr", "1d", "1/3", "2/3", 0.5], ["Zr", "2g", 0, 0, 0.3403], ["Zr", "2h", "1/3", "2/3", 0.1848]], "relaxed_in": "r²SCAN", "starting_structure": "a calculated one from the Alexandria database"}, "ground_state": {"method": "r²SCAN", "program": "dft", "energy_above_hull_meV_per_atom": 96, "magnetic_order": "none"}, "notes_on_the_results": {"notes": ["The plasma frequency is 3.27 eV in the ab plane and 2.17 along c, with a root mean square of 2.95. On their own k-mesh, these sums have 0.99 states per eV and atom at the Fermi level.", "The resistivity times λ is 16.8 × 10⁻¹⁶ Ω m² in the ab plane and 27.2 along c, with a harmonic mean of 19.2."]}, "run_times": {"this_property": ["r²SCAN single point with band energies, 2 runs (6 atoms, 432 k-points): 15 s (bands at 48 k-points) and 20 s (bands at 132 k-points) on 4 vCPUs (AMD EPYC).", "r²SCAN single point with band energies, 3 runs (6 atoms, 432 k-points, bands at 320 k-points): 10 to 16 s each on 16 vCPUs (AMD EPYC), summing to 40 s.", "BoltzTraP2, band interpolation and Boltzmann transport, 3 runs (6 atoms, 10 bands): from 4 s (132 irreducible k-points) to 5 s (320 irreducible k-points) on 4 vCPUs, summing to 14 s.", "Together these used 14 vCPU-minutes."]}}